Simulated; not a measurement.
{"formula": "Ag2BiCl5", "space_group": "C2/c", "property": "effective masses", "method": {"name": "r²SCAN+rVV10 without spin–orbit coupling or phonons, as the bare bands' conductivity masses, averaged over each edge's carriers at 300 K", "program": "The DFT code and BoltzTraP2 26.3.1", "known_error": "Without spin–orbit coupling, masses in compounds of Tl, Pb, Bi, Po or At can be far off, and in our tests on two lead chalcogenides were about four times the measured ones or more."}, "notes": ["A carrier's mass is the harmonic mean over directions.", "The distance to the next band is the least at one k-point, among the states within 0.1 eV of the edge.", "Spin–orbit coupling on its heavy atoms can change the masses markedly.", "Coordinates of k are in the reciprocal axes of the conventional cell.", "The remaining notes are on the crystal's structure and ground state.", "r²SCAN+rVV10 puts Cu's and Ag's filled d levels too high, so such a compound's gap is typically 1 to 2 eV too narrow, and can close.", "With spin–orbit coupling a gap in r²SCAN+rVV10 is usually too narrow, so it needn't be nearer the real one than the gap without."], "structure": {"cell": {"a": 12.66, "b": 7.077, "c": 9.706, "beta": 108.8}, "sites": [["Ag", "8f", 0.1231, 0.4771, 0.1912], ["Bi", "4a", 0, 0, 0], ["Cl", "4e", 0, 0.8116, 0.25], ["Cl", "8f", 0.0921, 0.3266, 0.4436], ["Cl", "8f", 0.2017, 0.1482, 0.1389]], "relaxed_in": "r²SCAN+rVV10", "starting_structure": "a calculated one from the Alexandria database"}, "values": {"electron_mass_mₑ": 0.9, "electron_masses_by_direction_mₑ": {"along c": 0.42, "along b": 1.1, "normal to the bc plane": 32}, "electron_density_of_states_mass_mₑ": 2.2, "effective_density_of_conduction_states_at_300_K_per_cm3": 8.4e+19, "conduction_bottom_at": "zone-boundary point k = (0.5, 0.5, 0)", "distance_to_the_next_conduction_band_eV": 0.53, "hole_mass_mₑ": 1.9, "hole_masses_by_direction_mₑ": {"along [101]": 1.2, "along b": 2.4, "at 16° from [10−1]": 3.2}, "hole_density_of_states_mass_mₑ": 1.9, "effective_density_of_valence_states_at_300_K_per_cm3": 6.8e+19, "valence_top_at": "zone-boundary point k = (1, 0, 0)", "distance_to_the_next_valence_band_eV": 0.03}, "ground_state": {"method": "r²SCAN+rVV10", "program": "dft", "energy_above_hull_meV_per_atom": 24, "magnetic_order": "none"}, "run_times": {"this_property": ["r²SCAN+rVV10 single point with band energies, 5 runs (16 atoms, 30 k-points): from 7 s (bands at 44 k-points) to 71 s (bands at 258 k-points) on 16 vCPUs, summing to 3.2 min.", "BoltzTraP2, band interpolation and Boltzmann transport (16 atoms, 6 bands, 552 irreducible k-points): 6 s on 4 vCPUs (AMD EPYC).", "Together these used 52 vCPU-minutes."]}}